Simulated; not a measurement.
{"fragment": "AlH(CH3)Cl", "formula": "AlCH4Cl", "face": "Al₃Ta(110)", "about": "Part of a network of reactions for the thermal atomic layer deposition of Al3Ta on itself. The slab was cut from the crystal at rev-vdW-DF2's lattice (a = 3.846, c = 8.550 Å), and is 8.1 Å thick, with its lowest 57% of atoms held and Al outermost. In rev-vdW-DF2 it had the lowest surface energy of 23 endings of 9 low-index faces that aren't polar, each in its smallest cell, at chemical potentials midway between those of the film's equilibria with its two neighbouring solids. In rev-vdW-DF2's tests of this slab with Cl, CO and an adatom, a finer k-mesh than the energies' moved an energy of adsorption by up to 0.01 eV (0.7%), a wider cell (where the site was the same) by 0.01 eV (0.6%), and more held layers by 0.04 eV (2.3%), where the percentages are of those energies' mean size.", "method": "Plane-wave PAW DFT. rev-vdW-DF2 made the structures and vibrations, from starts that learned potentials proposed, and r²SCAN+rVV10, optB88-vdW and RPBE are single points on those structures. optB88-vdW is close kin to rev-vdW-DF2, so their agreement shows little, and RPBE has no dispersion, so it binds large fragments too weakly. A star marks what is adsorbed. Each fragment is alone in its cell on a clean face, where a film that grows is crowded and rough. Energies are electronic, with no zero-point energy unless they say so. The slab is Al66Ta18, with its lowest 48 atoms held, in a cell of 1.40 nm² by 25 Å, with a dipole correction. Its k-mesh is 2×2 shifted for structures and 3×3 for energies, which are extrapolated from a Gaussian smearing of 0.2 eV. Each energy had a search for lower electronic states. rev-vdW-DF2's also tested for a magnet, and the other methods have spin only where it found one. Free molecules and solids were relaxed in rev-vdW-DF2 too, in cells and meshes of their own, and each method has one cutoff for them and the slab. Atoms count as bonded within 1.22 times the sum of their covalent radii plus 0.1 Å, and hollows of different stacking aren't told apart. Wavenumbers are with the slab held still, so by the reduced mass the stretch of a bond to one of its atoms is too low, by up to about half where that atom is much the lighter.", "search": "The learned potential PET-MAD relaxed 112 starts, which were made by docking it at random sites. It then tried 64 changes to the lowest. Another learned potential relaxed 144 more starts. DFT relaxed 2 of the proposed structures.", "known_errors": ["Against 9 binding energies of H, O and small molecules on Ru, Rh and Ir, derived from measurements, the mean absolute error was 0.33 eV (29% of the mean size) in rev-vdW-DF2, 0.49 (43%) in r²SCAN+rVV10, 0.33 (29%) in optB88-vdW and 0.29 (25%) in RPBE. In rev-vdW-DF2, all of them were too strong. RPBE's error is mostly that of NH₃ and two alkanes, which it binds too weakly or not at all. In rev-vdW-DF2, 7 differences between them of over 0.2 eV (0.61 on average) were 25% off, and 100% had the right sign. So rev-vdW-DF2 missed our pass mark (0.2 eV and 25%, with differences under 50% off and 85% right in sign). Trends between faces are barely tested. No measured case had a halogen, a precursor or a large ligand, or was on Mo or a compound.", "In all 26 whole reactions that were checked against tabulated enthalpies (of metal halides, carbonyls and RuO₄), all four methods put the way from the gaseous precursor to the film too far uphill, by a mean 1.6 to 1.9 eV a molecule (47% to 57% of the mean size). Their spread doesn't show this error, and how it's shared among the steps is unknown.", "A random 75 early fragments were searched again, about three times as hard and from another seed. In rev-vdW-DF2 that found a state over 0.1 eV lower (3% of a mean formation energy) in 6 of them, by at most 0.8 eV. The larger ones among them had had about 50 to 65 starts on PET-MAD, where later ones have 112."], "first_starts_that_became_something_else_on_PET-MAD": {"Al(CH3)Cl* + H*": 6, "AlH(CH3)* + Cl*": 4}, "adsorption_energy_eV": {"reaction": "AlH(CH3)Cl(g) → AlH(CH3)Cl*", "rev-vdW-DF2": -2.0, "r²SCAN+rVV10": -2.21, "optB88-vdW": -1.97, "RPBE": -1.33, "range": "0.88 eV, 47% of their mean size (0.24 eV without RPBE)", "signs": "agree"}, "formation_energy_eV": {"reaction": "Al(solid) + CH4(g) + HCl(g) → AlH(CH3)Cl* + 0.5 H2(g)", "rev-vdW-DF2": -2.03, "r²SCAN+rVV10": -2.16, "optB88-vdW": -2.21, "RPBE": -1.32, "range": "0.89 eV, 46% of their mean size (0.18 eV without RPBE)", "signs": "agree"}, "desorption": {"about": "Whole, by detailed balance with an ideal gas, assuming that every collision sticks with no barrier, on 15 sites a nm². It may react sooner. The adsorbate's atoms vibrate harmonically on a rigid slab, with imaginary modes and those under 50 cm⁻¹ raised to that, which understates the entropy of what is loosely bound.", "°C": [200, 300, 400], "rev-vdW-DF2_zero_point_change_on_adsorbing_eV": 0.03, "free_energy_of_adsorption_at_10_Pa_eV": {"rev-vdW-DF2": [-0.65, -0.38, -0.11], "r²SCAN+rVV10": [-0.86, -0.58, -0.32], "optB88-vdW": [-0.62, -0.34, -0.08], "RPBE": [0.02, 0.29, 0.56]}, "log10_rate_constant_per_s": {"rev-vdW-DF2": [-3.0, 0.6, 3.1], "r²SCAN+rVV10": [-5.2, -1.2, 1.5], "optB88-vdW": [-2.6, 0.9, 3.3], "RPBE": [4.2, 6.5, 8.1], "range": [9.4, 7.7, 6.6], "range_without_RPBE": [2.6, 2.1, 1.8]}}, "in_rev-vdW-DF2": {"bonded": "Al to 3 Al and 1 Ta; Cl to 1 Al; H to 1 Al", "bonds_to_the_slab_Å": {"Al1–Al(s)": [2.69, 2.94, 3.03], "Al1–Ta(s)": [2.79], "Cl6–Al(s)": [2.4], "H7–Al(s)": [1.75]}, "own_bonds_Å": {"Al1–C2": 1.98, "C2–H3": 1.1, "C2–H4": 1.1, "C2–H5": 1.1, "Al1–Cl6": 2.36, "Al1–H7": 1.81}, "bader_charge_e": -0.81, "bader_charges_e": {"Al1": 1.63, "C2": -0.7, "H3": -0.01, "H4": -0.01, "H5": 0.01, "Cl6": -0.88, "H7": -0.85}, "work_function_eV": {"clean": 4.01, "with_it": 4.24}, "d_band_centre_of_the_bonded_atoms_when_clean_eV": 0.47, "largest_move_of_a_slab_atom_Å": 0.15, "wavenumbers_cm-1": "57 74 93 99 140 171 202 209 306 551 604 637 642 1102 1176 1301 1389 1395 2916 2985 2998", "poses_and_their_eV_above_it_on_the_structures_mesh": [["Al to 3 Al and 1 Ta; Cl to 1 Al; H to 1 Al", 0.0], ["Al to 3 Al and 1 Ta; Cl to 1 Al; H to 1 Al", 0.03]], "structure_Å": "Al1 0.00 0.00 1.53; C2 1.34 0.31 2.95; H3 2.21 -0.35 2.82; H4 1.70 1.35 2.97; H5 0.90 0.09 3.94; Cl6 -1.31 -1.75 2.41; H7 -1.14 1.38 1.79; Ta(s) 0.16 -0.23 -1.25; Al(s) -1.26 1.93 0.14; Al(s) -1.25 -2.37 0.10; Al(s) 1.54 1.93 -0.07"}, "run_times": ["a search for a fragment's poses with the learned potential PET-MAD (91 atoms): 316 s on 16 vCPUs (AMD EPYC).", "relaxations with a learned potential, and not DFT (91 atoms): 21 s on one shared H100.", "rev-vdW-DF2 relaxation of a slab, 3 runs (84 to 91 atoms): 35 to 290 s each on 16 vCPUs (AMD EPYC, Intel Xeon).", "rev-vdW-DF2 single point on a slab, with a search for lower electronic states, 3 runs (84 to 91 atoms): 18 to 240 s each on 16 vCPUs (AMD EPYC).", "r²SCAN+rVV10 single point on a slab, with a search for lower electronic states, 2 runs (84 to 91 atoms): 126 to 156 s each on 16 vCPUs (AMD EPYC).", "optB88-vdW single point on a slab, with a search for lower electronic states, 2 runs (84 to 91 atoms): 29 to 67 s each on 16 vCPUs (AMD EPYC).", "RPBE single point on a slab, with a search for lower electronic states, 2 runs (84 to 91 atoms): 28 to 41 s each on 16 vCPUs (AMD EPYC).", "rev-vdW-DF2 force constants of an adsorbate by finite differences in the DFT code, 2 runs (91 atoms): 392 to 652 s each on 16 vCPUs (Intel Xeon)."]}